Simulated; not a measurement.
{"formula": "Sc2Ge", "space_group": "P4/nmm", "property": "relaxed structure and formation energy", "method": {"name": "r²SCAN", "program": "dft", "known_error": "On alloys and other crystals with few anions or none in our tests, it missed measured formation enthalpies by 0.05 eV per atom and volumes by 1.5% on average. Its competing phases and elements may have used one too. Put on one zero, their energies agreed within 0.13 meV per atom in nine of ten, but about one magnetic run in fifty ended in another state."}, "notes": ["A learned potential took the relaxation's first steps, and DFT finished it. No distortion of lower symmetry was looked for, except any that an order of spins or orbitals brings, so the crystal may be unstable against one.", "The hull is built from a list of measured and predicted phases of these elements, in the same method. Most of those were relaxed by a learned potential and then loosely by DFT, which in a few left the potential's cell as it was.", "In our tests the cohesive energies of 22 transition metals missed by 0.4 eV per atom on average, and a compound carries its elements' errors in proportion.", "The states at the Fermi level are averaged over about 0.1 eV.", "A label such as Sc1 counts that element's sites, in the structure's order.", "The formation energy is relative to hcp Sc (ferromagnetic in r²SCAN, unlike the real metal; the moments lower it by about 40 meV per atom) and diamond Ge.", "Our list of phases has no other structure of this formula, so none was compared."], "caution": "Some of these results are doubtful; see the notes after them.", "values": {"formation_energy_eV_per_atom": -0.76, "energy_above_hull_meV_per_atom": 57, "cohesive_energy_eV_per_atom": 4.74, "band_gap_eV": 0.0, "states_at_fermi_level_per_eV_per_atom": 0.55, "unenhanced_sommerfeld_coefficient_mJ_per_K2_per_mol_of_atoms": 1.29, "density_g_per_cm3": 4.36, "volume_Å3_per_atom": 20.63, "magnetic_order": "ferromagnetic", "kind_of_order_is_decided_in_this_method": false, "net_moment_μB_per_formula_unit": 0.09, "dimensions_of_bonding": 3, "is_polar": false, "nearest_neighbours_Å": {"Sc–Ge": 2.8, "Sc–Sc": 2.88}, "neighbours": {"Sc1": "8 Sc (4 at 2.88 and 4 at 3.32 Å) and 4 Ge at 2.88 Å [distorted cuboctahedron]", "Sc2": "5 Ge (1 at 2.80 and 4 at 2.94 Å) and 8 Sc (4 at 3.32 and 4 at 3.63 Å)", "Ge": "9 Sc (1 at 2.80, 4 at 2.88 and 4 at 2.94 Å)"}, "lowest_mixture_of_other_formulas": [{"formula": "Sc5Ge3", "space_group": "P6_3/mcm", "share_of_atoms": 0.889, "formation_energy_eV_per_atom": -0.919, "structure_is_from": "the Materials Project"}, {"formula": "Sc", "share_of_atoms": 0.111}], "energy_above_that_mixture_meV_per_atom": 57}, "structure": {"origin_choice": 2, "cell": {"a": 4.074, "c": 7.458}, "sites": [["Sc", "2a", 0.75, 0.25, 0], ["Sc", "2c", 0.25, 0.25, 0.352], ["Ge", "2c", 0.25, 0.25, 0.7267]], "relaxed_in": "r²SCAN", "before_relaxation": {"source": "a calculated one from the Alexandria database", "space_group": "P4/nmm", "origin_choice": 2, "cell": {"a": 4.077, "c": 7.494}, "sites": [["Sc", "2a", 0.75, 0.25, 0], ["Sc", "2c", 0.25, 0.25, 0.3521], ["Ge", "2c", 0.25, 0.25, 0.726]]}}, "notes_on_the_results": {"notes": ["The magnetic order is undecided, since the lowest states are too close to rank with confidence. DFT often gives a metal weak moments that the real one lacks, so this one's may not be real."]}, "run_times": {"relaxation_and_ground_state": ["The learned potential PET-MAD, first guess at the structure, which DFT may not use (6 atoms): 19 s on 4 vCPUs (AMD EPYC).", "r²SCAN single point, 12 runs: from 8 s (6 atoms, 64 k-points, spin-polarised) to 62 s (6 atoms, 384 k-points, spin-polarised, light settings) on 4 vCPUs (AMD EPYC), summing to 3.6 min.", "r²SCAN single point (12 atoms, 250 k-points, spin-polarised, light settings): 13 s on 16 vCPUs (AMD EPYC).", "r²SCAN relaxation (6 atoms, 294 k-points, spin-polarised, 6 steps): 9 s on 16 vCPUs (AMD EPYC).", "r²SCAN single point with band energies (6 atoms, 720 k-points, bands at 160 k-points, spin-polarised): 20 s on 16 vCPUs (AMD EPYC).", "Together these used 27 vCPU-minutes."]}}